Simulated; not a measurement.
{"formula": "Ba2BiFeS5", "space_group": "Pnma", "property": "a calculation that gave no result", "of": {"calculation": "the vibrations' shifts with pressure"}, "method": {"name": "the vibrations' shifts with pressure, for the crystal as relaxed in r²SCAN+rVV10", "program": "dft"}, "notes": ["The remaining notes are on the crystal's structure and ground state.", "Without a U, the gap in r²SCAN+rVV10 of a compound with moments on an open d shell can be several times too narrow.", "r²SCAN+rVV10 can choose the wrong magnetic order, or give one to a crystal that really has none."], "structure": {"cell": {"a": 12.099, "b": 8.896, "c": 8.831}, "sites": [["Ba", "8d", 0.1773, 0.0098, 0.1138], ["Bi", "4c", 0.4855, 0.25, 0.9625], ["Fe", "4c", 0.4048, 0.25, 0.3265], ["S", "4c", 0.0043, 0.25, 0.9651], ["S", "4c", 0.2243, 0.25, 0.3819], ["S", "4c", 0.2857, 0.25, 0.8695], ["S", "8d", 0.0549, 0.5466, 0.6809]], "relaxed_in": "r²SCAN+rVV10", "starting_structure": "a measured one from the Crystallography Open Database"}, "ground_state": {"method": "r²SCAN+rVV10", "program": "dft", "energy_above_hull_meV_per_atom": 0, "magnetic_order": "antiferromagnetic"}, "notes_on_the_results": {"notes": ["It was stopped before it finished."]}, "run_times": {"this_calculation": ["r²SCAN+rVV10 relaxation in a fixed cell, 9 runs (72 atoms, 24 k-points, spin-polarised): from 3.7 min (4 steps) to 9.2 min (5 steps) on 16 vCPUs (AMD EPYC), summing to 49 min.", "r²SCAN+rVV10 finite-difference Γ-point phonons with their ground state, 2 runs (72 atoms, 18 k-points, spin-polarised): 16 to 17 h each on 16 vCPUs (AMD EPYC).", "r²SCAN+rVV10 finite-difference Γ-point phonons with their ground state, unfinished (72 atoms, 18 k-points, spin-polarised): 18 h on 16 vCPUs (AMD EPYC).", "Together these used 836 vCPU-hours."]}}